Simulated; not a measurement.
{"formula": "Na2NpSbTe4", "space_group": "P2/m", "property": "Bader charges", "method": {"name": "r²SCAN+rVV10, with Bader's analysis of the density", "program": "our DFT code", "known_error": "In our tests on over 100 crystals, our DFT code's and VASP's mean charges of an element differed by 0.01 e in the median, and by about 0.3 e at most, in perchlorates, where our DFT code's match a calculation with all the electrons."}, "notes": ["Sites are numbered by element in the order of the structure's list, and are given only where an element's atoms differ by 0.05 e or more.", "A Bader charge is not an oxidation state: in a salt it's usually smaller, and in an alloy it also counts how the atoms share the space.", "Our own script averages the atoms' charges, and gives any maximum of the density on a bond between two like atoms of a non-metal or metalloid to those atoms.", "The values leave out spin–orbit coupling.", "The remaining notes are on the crystal's structure and ground state.", "A partly filled 5f shell has several states in r²SCAN, and a calculation can end in one that is up to 0.1 eV per atom above the lowest, with another gap and another ranking of the magnetic orders.", "The ground state's moments on neptunium are the spins alone, without the orbital moments that spin–orbit coupling brings. The real moments on neptunium, and their order, may be quite different, or they may vanish.", "The ground state's two gaps alone don't show whether spin–orbit coupling has inverted the bands.", "With moments on an open 5f shell, the gap in r²SCAN+rVV10 was typically one to two thirds of HSE06's in our tests, both without spin–orbit coupling, which may narrow them.", "With spin–orbit coupling a gap in r²SCAN+rVV10 is usually too narrow, unless the bands are inverted, so it needn't be nearer the real one than the gap without.", "r²SCAN+rVV10 can choose the wrong magnetic order, or give one to a crystal that really has none."], "caution": "The crystal's structure or ground state is in some doubt; see the notes after the results.", "values": {"mean_charges_e": {"Na": 0.85, "Np": 1.66, "Sb": 0.74, "Te": -1.02}, "charges_of_unlike_sites_e": {"Te1": -1.1, "Te2": -0.94}, "mean_basin_volumes_Å3": {"Na": 10.2, "Np": 23.8, "Sb": 25.3, "Te": 46.6}}, "structure": {"cell": {"a": 7.738, "b": 4.447, "c": 7.862, "beta": 109.04}, "sites": [["Na", "1a", 0, 0, 0], ["Na", "1e", 0.5, 0.5, 0], ["Np", "1f", 0, 0.5, 0.5], ["Sb", "1g", 0.5, 0, 0.5], ["Te", "2m", 0.253, 0, 0.7404], ["Te", "2n", 0.2603, 0.5, 0.2636]], "relaxed_in": "r²SCAN+rVV10", "starting_structure": "a calculated one from the Alexandria database"}, "ground_state": {"method": "r²SCAN+rVV10", "program": "our DFT code", "energy_above_hull_meV_per_atom": 9, "magnetic_order": "antiferromagnetic", "kind_of_order_is_decided_in_this_method": false}, "notes_on_the_results": {"notes": ["The remaining notes are on the crystal's structure and ground state.", "Its orders lie further apart than couplings of spins could put them, mostly by their fillings of the 5f orbitals, so the order is in doubt."]}, "run_times": {"this_property": ["Our DFT code, r²SCAN+rVV10 single point with Bader charges (16 atoms, 72 k-points, spin-polarised): 77 s on 16 vCPUs (AMD EPYC)."]}}